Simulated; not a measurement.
{"material": "Ga on AlGaSb₂(001)", "family": "semiconductors under one contact", "design": {"semiconductor": "AlGaSb2", "face": "(001)", "contact": "Ga"}, "name": "Ga on AlGaSb₂(001)", "semiconductor": "AlGaSb2", "semiconductor_face": "(001)", "contact": "Ga", "contact_structure": "α-gallium", "contact_space_group": "Cmce", "spin": "none, so any magnetic order is left out", "terminating_element": null, "segregated_element": null, "method": "Periodic cells of alternating semiconductor and contact, each with two interfaces and its own orientation of the contact, which takes the strain. The learned potential PET-MAD chose each cell's endings and arrangement. Our DFT code then relaxed all but the semiconductor's middle in r²SCAN (PAW, 480 eV). A barrier joins r²SCAN's Fermi level to the bulk's HSE06 band edges through the electrostatic potential in that middle, with spin–orbit coupling in the valence edge. It and the interface energy are means of the cell's two interfaces. The interface energy is against the bulk semiconductor and the strained contact, whose strain energy is the learned potential's, at the chemical potentials given, which are in the middle of any range that is left free, and against the pure element for any added atoms. That with no reservoir has each cell at the potentials that favour it least, of those that the two crystals allow with the difference between the two mixed elements held as given. A relaxation has settled once its forces are under 0.12 eV/Å and the next step promises under 0.03 eV, or once they are under 0.35 eV/Å and two steps have gained under 0.03 eV.", "check_against_measurements": {"summary": "The calculated electron barriers were compared with 84 published values, for cleanly laid metals and a few silicides on 16 semiconductors, and their difference between two semiconductors under one contact was 0.42 eV off (root mean square), or 0.38 eV without two partly finished cases. Diamond, SiC, GaN and ZnO were then set aside, as their barriers had been 0.6 to 1.2 eV off in separate checks of changing the contact, and on the other eleven it was 0.30 eV off, against 0.58 eV for predicting none, with barriers that were 0.16 eV too low on average, and nearly 0.4 eV on ZnS, ZnTe and CdTe. The difference between two contacts on one III–V crystal was worse than predicting none, and so was that between two nitrides or other such compounds on Si or Ge. On Ge, counting a later comparison, six of the seven contacts that were calculated under 0.35 eV measure 0.49 to 0.60. The ordered alloys, InAs, GaSb, AlSb, AlP, BP, BAs, BeTe, CdSe, the polar faces of CdS, compound contacts on any of these but Si and Ge, hole barriers, interface energies and the effect of changing the face are unchecked.", "properties": {"electron barrier": {"bar": "missed, with an error in a change of 0.42 eV, against a bar of 0.40 and 1.50 for predicting no change, once two partly finished cases are counted", "least_change_taken_as_resolved": "0.45 eV"}}, "failed": {"a barrier's change between two contacts on one III–V crystal": "an error in a change of 0.22 eV, against a bar of 0.40 and 0.17 for predicting no change", "a barrier's change between two nitrides or other such compounds on Si or Ge": "an error in a change of 0.36 eV, against a bar of 0.40 and 0.26 for predicting no change"}}, "notes": ["every interface is clean and at 0 K; the search lets the outer 3 to 4 Å of each crystal mix, which for a reactive metal can take up most or all of the contact, as that may be only 11 Å thick", "the search is short and can miss the lowest arrangement, and the barriers have no image lowering or band bending", "the k-mesh is shifted to leave out the zone's centre, so states at a band's very edge aren't sampled; a negative barrier means that the Fermi level lies in the band, and its size is rough", "VASP supplied the band edges' small steps from the k-mesh to the true extrema, and the spin–orbit shift", "the two mixed elements' chemical potentials differ as the energies of formation of AlSb and GaSb do, or as nearly as the contact allows", "AlGaSb₂ is an ordered crystal, which stands for the alloy with equal parts", "a parent compound's calculated gap is 0.2 to 0.4 eV too narrow, so this crystal's is probably narrower than the real alloy's"], "caution": "Some of these results are doubtful; see the notes after them.", "electron_barrier_eV": 0.62, "hole_barrier_eV": 0.23, "hse06_band_gap_eV": 0.85, "interface_energy_J_per_m2": 0.49, "interface_energy_with_no_reservoir_J_per_m2": 0.49, "values_are": "means over the cells", "cells_without_a_result": 0, "barrier_standard_error_eV": 0.1, "barrier_standard_error_is": "from the 0.14 eV by which such a contact's cells usually scatter", "chemical_potentials_against_the_elements_eV": {"Al": -0.07, "Ga": 0.0, "Sb": -0.46}, "cells": [{"contact_face": "(110)", "contact_strains_percent": [-1.1, -3.7], "area_angstrom2": 38.0, "formula": "Al8Ga38Sb18", "electron_barrier_eV": 0.68, "hole_barrier_eV": 0.17, "interface_energy_J_per_m2": 0.35, "k_mesh": [4, 4, 1], "largest_force_eV_per_angstrom": 0.065, "relaxation_settled": true, "thickest_mixed_layer_angstrom": 0.0, "contact_atoms": 28, "contact_atoms_over_3.6_angstrom_from_the_semiconductors": 22, "structure_from_the_learned_potential": {"lattice_angstrom": [[4.358, 4.358, 0.0], [-4.358, 4.358, 0.0], [1.913, 0.307, 41.937]], "species": ["Ga", "Ga", "Ga", "Ga", "Ga", "Ga", "Ga", "Ga", "Ga", "Ga", "Sb", "Sb", "Al", "Al", "Sb", "Sb", "Ga", "Ga", "Sb", "Sb", "Al", "Al", "Sb", "Sb", "Ga", "Ga", "Sb", "Sb", "Al", "Al", "Sb", "Sb", "Ga", "Ga", "Sb", "Sb", "Al", "Al", "Sb", "Sb", "Ga", "Ga", "Sb", "Sb", "Ga", "Ga", "Ga", "Ga", "Ga", "Ga", "Ga", "Ga", "Ga", "Ga", "Ga", "Ga", "Ga", "Ga", "Ga", "Ga", "Ga", "Ga", "Ga", "Ga"], "cartesian_positions_angstrom": [[-2.856, 4.5, -18.143], [1.501, 4.5, -18.144], [-0.476, 4.286, -16.649], [3.882, 4.286, -16.65], [-2.021, 6.487, -16.485], [-2.021, 2.129, -16.485], [0.275, 2.181, -15.103], [0.276, 6.54, -15.103], [4.339, 4.369, -13.835], [-0.019, 4.369, -13.835], [-2.184, 4.364, -12.312], [2.175, 4.365, -12.312], [2.179, 2.186, -10.773], [-2.179, 2.186, -10.773], [0.001, 2.18, -9.229], [-0.0, 6.539, -9.229], [-0.0, 0.001, -7.693], [-0.001, 4.359, -7.693], [2.179, 4.358, -6.152], [-2.179, 4.358, -6.152], [2.179, 2.179, -4.608], [2.179, 6.537, -4.608], [0.0, 6.537, -3.064], [0.0, 2.179, -3.064], [0.0, 0.0, -1.532], [0.0, 4.358, -1.532], [2.179, 4.358, 0.0], [-2.179, 4.358, 0.0], [2.179, 2.179, 1.544], [2.179, 6.537, 1.544], [0.0, 6.537, 3.088], [0.0, 2.179, 3.088], [0.0, 0.0, 4.62], [0.0, 4.358, 4.62], [2.179, 4.358, 6.152], [-2.179, 4.358, 6.152], [2.171, 2.179, 7.693], [2.171, 6.537, 7.693], [-0.007, 6.536, 9.237], [-0.008, 2.177, 9.237], [0.019, 4.357, 10.78], [-4.339, 4.357, 10.779], [-2.161, 4.333, 12.313], [2.198, 4.334, 12.313], [2.058, 6.502, 13.896], [2.058, 2.143, 13.896], [-0.015, 2.708, 15.092], [-0.015, 7.066, 15.093], [3.221, 4.86, 15.822], [-1.137, 4.86, 15.822], [-3.174, 4.171, 17.041], [1.185, 4.171, 17.041], [-0.079, 6.352, 17.765], [-0.079, 1.994, 17.765], [2.25, 2.691, 18.998], [-2.108, 2.691, 18.998], [-3.336, 4.863, 19.737], [1.022, 4.863, 19.737], [3.365, 4.196, 20.991], [-0.993, 4.196, 20.991], [-2.219, 6.335, 21.669], [2.139, 6.335, 21.669], [0.089, 2.644, 22.814], [0.089, 7.002, 22.814]]}, "structure_relaxed_in_r2scan": {"lattice_angstrom": [[4.358, 4.358, 0.0], [-4.358, 4.358, 0.0], [1.81, 0.276, 41.811]], "species": ["Ga", "Ga", "Ga", "Ga", "Ga", "Ga", "Ga", "Ga", "Ga", "Ga", "Sb", "Sb", "Al", "Al", "Sb", "Sb", "Ga", "Ga", "Sb", "Sb", "Al", "Al", "Sb", "Sb", "Ga", "Ga", "Sb", "Sb", "Al", "Al", "Sb", "Sb", "Ga", "Ga", "Sb", "Sb", "Al", "Al", "Sb", "Sb", "Ga", "Ga", "Sb", "Sb", "Ga", "Ga", "Ga", "Ga", "Ga", "Ga", "Ga", "Ga", "Ga", "Ga", "Ga", "Ga", "Ga", "Ga", "Ga", "Ga", "Ga", "Ga", "Ga", "Ga"], "cartesian_positions_angstrom": [[-2.872, 4.538, -18.075], [1.486, 4.539, -18.075], [-0.473, 4.262, -16.59], [3.886, 4.262, -16.59], [-2.001, 6.468, -16.451], [-2.001, 2.109, -16.451], [0.325, 2.208, -15.099], [0.325, 6.566, -15.099], [4.321, 4.432, -13.822], [-0.037, 4.432, -13.822], [-2.202, 4.332, -12.315], [2.156, 4.332, -12.315], [2.174, 2.158, -10.765], [-2.184, 2.158, -10.765], [-0.002, 2.176, -9.222], [-0.002, 6.534, -9.222], [-0.002, -0.002, -7.687], [-0.002, 4.356, -7.687], [2.179, 4.358, -6.152], [-2.179, 4.358, -6.152], [2.179, 2.179, -4.608], [2.179, 6.537, -4.608], [0.0, 6.537, -3.064], [0.0, 2.179, -3.064], [0.0, 0.0, -1.532], [0.0, 4.358, -1.532], [2.179, 4.358, 0.0], [-2.179, 4.358, 0.0], [2.179, 2.179, 1.544], [2.179, 6.537, 1.544], [0.0, 6.537, 3.088], [0.0, 2.179, 3.088], [0.0, 0.0, 4.62], [0.0, 4.358, 4.62], [2.179, 4.358, 6.152], [-2.179, 4.358, 6.152], [2.182, 2.178, 7.696], [2.182, 6.536, 7.696], [0.006, 6.531, 9.241], [0.006, 2.173, 9.241], [0.032, 4.349, 10.776], [-4.327, 4.349, 10.776], [-2.142, 4.334, 12.306], [2.217, 4.334, 12.306], [2.056, 6.503, 13.878], [2.056, 2.145, 13.878], [-0.009, 2.731, 15.078], [-0.009, 7.089, 15.078], [3.209, 4.867, 15.793], [-1.15, 4.867, 15.793], [-3.169, 4.149, 17.062], [1.19, 4.149, 17.062], [-0.124, 6.332, 17.732], [-0.124, 1.973, 17.732], [2.277, 2.743, 18.996], [-2.081, 2.743, 18.996], [-3.35, 4.905, 19.694], [1.008, 4.905, 19.694], [3.397, 4.178, 21.033], [-0.961, 4.178, 21.033], [-2.264, 6.308, 21.623], [2.094, 6.308, 21.622], [0.1, 2.664, 22.794], [0.1, 7.023, 22.794]]}}, {"contact_face": "(010)", "contact_strains_percent": [-2.5, -3.7], "area_angstrom2": 38.0, "formula": "Al8Ga37Sb16", "electron_barrier_eV": 0.56, "hole_barrier_eV": 0.29, "interface_energy_J_per_m2": 0.63, "rough_electron_barriers_at_the_semiconductors_upper_and_lower_faces_from_the_field_in_its_middle_eV": [0.46, 0.66], "k_mesh": [4, 4, 1], "largest_force_eV_per_angstrom": 0.093, "relaxation_settled": true, "thickest_mixed_layer_angstrom": 0.0, "contact_atoms": 29, "contact_atoms_over_3.6_angstrom_from_the_semiconductors": 20, "structure_from_the_learned_potential": {"lattice_angstrom": [[4.358, 4.358, 0.0], [-4.358, 4.358, 0.0], [-0.035, -2.224, 39.308]], "species": ["Ga", "Ga", "Ga", "Ga", "Ga", "Ga", "Sb", "Sb", "Al", "Al", "Sb", "Sb", "Ga", "Ga", "Sb", "Sb", "Al", "Al", "Sb", "Sb", "Ga", "Ga", "Sb", "Sb", "Al", "Al", "Sb", "Sb", "Ga", "Ga", "Sb", "Sb", "Al", "Al", "Sb", "Sb", "Ga", "Ga", "Ga", "Ga", "Ga", "Ga", "Ga", "Ga", "Ga", "Ga", "Ga", "Ga", "Ga", "Ga", "Ga", "Ga", "Ga", "Ga", "Ga", "Ga", "Ga", "Ga", "Ga", "Ga", "Ga"], "cartesian_positions_angstrom": [[2.757, 3.277, -15.731], [-1.601, 3.284, -15.734], [0.62, 2.138, -15.166], [0.624, 6.496, -15.166], [-0.012, 4.474, -13.914], [-0.012, 0.115, -13.916], [2.17, 4.348, -12.312], [-2.189, 4.348, -12.312], [-2.174, 6.528, -10.774], [2.184, 6.528, -10.774], [0.004, 2.18, -9.23], [0.004, 6.538, -9.23], [-0.0, 0.0, -7.693], [-0.0, 4.359, -7.693], [2.179, 4.358, -6.152], [-2.179, 4.358, -6.152], [2.179, 2.179, -4.608], [2.179, 6.537, -4.608], [0.0, 6.537, -3.064], [0.0, 2.179, -3.064], [0.0, 0.0, -1.532], [0.0, 4.358, -1.532], [2.179, 4.358, 0.0], [-2.179, 4.358, 0.0], [2.179, 2.179, 1.544], [2.179, 6.537, 1.544], [0.0, 6.537, 3.088], [0.0, 2.179, 3.088], [0.0, 0.0, 4.62], [0.0, 4.358, 4.62], [2.179, 4.358, 6.152], [-2.179, 4.358, 6.152], [2.146, 2.179, 7.692], [2.205, 6.537, 7.693], [-0.004, 6.536, 9.179], [-0.004, 2.168, 9.286], [-0.006, 4.407, 10.742], [-0.002, 8.645, 10.764], [2.144, 4.403, 12.082], [-2.154, 4.412, 12.084], [0.011, 0.203, 13.625], [-1.83, 2.157, 13.625], [1.879, 2.162, 13.633], [0.011, 3.876, 13.712], [0.032, 6.389, 14.074], [-2.197, 6.32, 16.166], [2.167, 6.32, 16.163], [-0.019, 4.723, 16.236], [-0.016, 0.411, 16.198], [-2.178, 4.117, 17.689], [2.158, 4.121, 17.687], [-0.002, 2.545, 17.75], [-0.006, 6.943, 17.717], [-0.01, 2.042, 20.185], [-0.007, 6.404, 20.153], [-2.218, 4.891, 20.084], [2.139, 4.886, 20.084], [-0.128, 8.566, 21.621], [-0.126, 4.225, 21.621], [-2.313, 2.78, 21.852], [2.041, 2.782, 21.864]]}, "structure_relaxed_in_r2scan": {"lattice_angstrom": [[4.358, 4.358, 0.0], [-4.358, 4.358, 0.0], [-0.192, -2.308, 39.299]], "species": ["Ga", "Ga", "Ga", "Ga", "Ga", "Ga", "Sb", "Sb", "Al", "Al", "Sb", "Sb", "Ga", "Ga", "Sb", "Sb", "Al", "Al", "Sb", "Sb", "Ga", "Ga", "Sb", "Sb", "Al", "Al", "Sb", "Sb", "Ga", "Ga", "Sb", "Sb", "Al", "Al", "Sb", "Sb", "Ga", "Ga", "Ga", "Ga", "Ga", "Ga", "Ga", "Ga", "Ga", "Ga", "Ga", "Ga", "Ga", "Ga", "Ga", "Ga", "Ga", "Ga", "Ga", "Ga", "Ga", "Ga", "Ga", "Ga", "Ga"], "cartesian_positions_angstrom": [[2.794, 3.323, -15.598], [-1.566, 3.328, -15.59], [0.662, 2.176, -15.097], [0.662, 6.532, -15.097], [0.008, 4.512, -13.876], [0.008, 0.155, -13.877], [2.169, 4.32, -12.291], [-2.189, 4.321, -12.29], [-2.19, 6.5, -10.753], [2.169, 6.5, -10.754], [-0.008, 2.172, -9.209], [-0.007, 6.531, -9.209], [-0.002, -0.004, -7.684], [-0.002, 4.354, -7.684], [2.179, 4.358, -6.152], [-2.179, 4.358, -6.152], [2.179, 2.179, -4.608], [2.179, 6.537, -4.608], [0.0, 6.537, -3.064], [0.0, 2.179, -3.064], [0.0, 0.0, -1.532], [0.0, 4.358, -1.532], [2.179, 4.358, 0.0], [-2.179, 4.358, 0.0], [2.179, 2.179, 1.544], [2.179, 6.537, 1.544], [0.0, 6.537, 3.088], [0.0, 2.179, 3.088], [0.0, 0.0, 4.62], [0.0, 4.358, 4.62], [2.179, 4.358, 6.152], [-2.179, 4.358, 6.152], [2.141, 2.181, 7.688], [2.216, 6.539, 7.688], [-0.001, 6.551, 9.166], [0.0, 2.206, 9.317], [0.011, 4.442, 10.796], [0.009, 8.689, 10.769], [2.185, 4.42, 12.202], [-2.169, 4.418, 12.204], [0.013, 0.514, 13.7], [-1.947, 2.238, 13.727], [1.974, 2.241, 13.729], [0.011, 3.932, 13.726], [0.01, 6.612, 12.709], [-2.163, 6.35, 16.204], [2.187, 6.352, 16.202], [0.006, 4.7, 16.156], [0.006, 0.267, 16.232], [-2.138, 4.177, 17.736], [2.148, 4.178, 17.734], [0.013, 2.489, 17.724], [0.014, 6.84, 17.75], [0.008, 2.012, 20.172], [0.004, 6.365, 20.189], [-2.182, 4.77, 20.143], [2.188, 4.767, 20.142], [-0.165, 8.54, 21.704], [-0.169, 4.174, 21.702], [-2.327, 2.613, 21.801], [2.025, 2.616, 21.804]]}}], "notes_on_the_results": {"notes": ["along (001) this ordered alloy is a stack of pure planes, and the search tried only three of each face's four endings, so which parent compound's layer meets the contact, and a surplus of up to a plane, may come from that limit or from only a slight preference"]}, "run_times": ["structure search with the learned potential PET-MAD, 2 runs (61 to 64 atoms): 401 to 483 s each on 16 vCPUs (AMD EPYC).", "r²SCAN relaxation in our DFT code, 2 runs (61 to 64 atoms): 38 to 73 s each on 16 vCPUs (AMD EPYC, Intel Xeon).", "r²SCAN single point in our DFT code (64 atoms): 127 s on 16 vCPUs (AMD EPYC).", "r²SCAN single point in our DFT code (61 atoms): 48 s on 16 vCPUs (AMD EPYC)."]}